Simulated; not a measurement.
{"formula": "SrMgRhGe2", "space_group": "I-4m2", "property": "plasma frequency and Fermi velocity", "method": {"name": "r²SCAN", "program": "The DFT code and BoltzTraP2 26.3.1", "known_error": "In our tests on 28 metals, its plasma frequencies missed the measured ones by 13% in the median and were mostly too high, most of all in the magnets Fe and FeSn, at 1.7 and 2.6 times the measured."}, "notes": ["BoltzTraP2 interpolated the bands from 444 irreducible k-points. The sums over the Fermi surface are at 300 K, without spin–orbit coupling. The plasma frequency is Drude's, unscreened. All electrons are taken to have one mean free path λ, which isn't calculated. Correlations that make electrons heavier are left out."], "structure": {"cell": {"a": 4.256, "c": 11.215}, "sites": [["Sr", "2a", 0, 0, 0], ["Mg", "2c", 0, 0.5, 0.25], ["Rh", "2d", 0, 0.5, 0.75], ["Ge", "4e", 0, 0, 0.3824]], "relaxed_in": "r²SCAN", "starting_structure": "a calculated one from the Open Quantum Materials Database"}, "values": {"plasma_frequency_eV": 3.97, "rms_fermi_velocity_1e5_m_per_s": 4.34, "resistivity_times_mean_free_path_1e-16_ohm_m2": 14.8, "lowest_plasma_frequency_eV": 3.95, "highest_plasma_frequency_eV": 4.02, "resistivity_times_mean_free_path_along_best_axis_1e-16_ohm_m2": 14.2, "resistivity_times_mean_free_path_along_worst_axis_1e-16_ohm_m2": 16.3}, "ground_state": {"method": "r²SCAN", "program": "dft", "energy_above_hull_meV_per_atom": 115, "magnetic_order": "none"}, "notes_on_the_results": {"notes": ["The plasma frequency is 3.95 eV in the ab plane and 4.02 along c, with a root mean square of 3.97. On their own k-mesh, these sums have 0.65 states per eV and atom at the Fermi level.", "The resistivity times λ is 14.2 × 10⁻¹⁶ Ω m² in the ab plane and 16.3 along c, with a harmonic mean of 14.8."]}, "run_times": {"this_property": ["r²SCAN single point with band energies, 4 runs (5 atoms, 512 k-points): from 16 s (bands at 320 k-points) to 29 s (bands at 187 k-points) on 4 vCPUs, summing to 95 s.", "r²SCAN single point with band energies (5 atoms, 512 k-points, bands at 444 k-points): 19 s on 16 vCPUs (Intel Xeon).", "BoltzTraP2, band interpolation and Boltzmann transport, 3 runs (5 atoms, 4 bands): from 4 s (89 irreducible k-points) to 6 s (444 irreducible k-points) on 4 vCPUs (AMD EPYC), summing to 15 s.", "Together these used 12 vCPU-minutes."]}}